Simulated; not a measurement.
{"formula": "SnS", "space_group": "Cmcm", "property": "band gap under pressure", "method": {"name": "r²SCAN+rVV10, from cells of slightly less and more volume with the shape and atoms relaxed, at 0 K", "program": "dft", "known_error": "In our tests of r²SCAN on nine mostly stiff crystals without moments, the gap's dE/d ln V was on average 1.0 eV from the measured one and its dE/dP 7 meV per GPa, though a soft crystal's error per GPa can be many times that."}, "notes": ["Its molecules, chains or layers are only weakly bound to one another, so the modulus, and any slope per GPa, is rough.", "The slopes leave out spin–orbit coupling, which can change them.", "The remaining notes are on the crystal's structure and ground state.", "A real form can lie above another if it is made at high pressure or temperature. DFT can also misrank two forms, as r²SCAN puts rutile above anatase, and hcp Co above bcc."], "caution": "Some of these results are doubtful; see the notes after them.", "values": {"gap_slope_with_pressure_meV_per_GPa": -124, "gap_slope_with_log_volume_eV": 4.45, "least_direct_gap_slope_with_log_volume_eV": 3.13, "hydrostatic_bulk_modulus_GPa": 36.0}, "measured": ["Measured on SnS (Pnma): bulk modulus 36.6 GPa (synchrotron powder XRD under pressure).", "Measured on SnS (gamma): bulk modulus 86 GPa."], "structure": {"cell": {"a": 4.062, "b": 11.566, "c": 4.063}, "sites": [["Sn", "4c", 0, 0.1251, 0.25], ["S", "4c", 0, 0.3476, 0.25]], "relaxed_in": "r²SCAN+rVV10", "starting_structure": "a measured one from the Crystallography Open Database"}, "ground_state": {"method": "r²SCAN+rVV10", "program": "dft", "energy_above_hull_meV_per_atom": 23, "band_gap_eV": 0.3, "band_gap_with_spin_orbit_eV": 0.28, "magnetic_order": "none"}, "notes_on_the_results": {"notes": ["With 1% less and more volume (steps of 0.01 in ln V), and the shape and atoms relaxed, the pressure changes by +0.37 and −0.35 GPa, which is a bulk modulus of 36.0 GPa. Each 1% of volume changes a by 0.19%, b by 0.58% and c by 0.23%.", "The r²SCAN+rVV10 gap changes by −44 meV when squeezed and by +45 meV when stretched, so dE/d ln V is 4.45 eV and dE/dP is −123.7 meV per GPa.", "The least direct gap changes by −29 meV when squeezed and by +33 meV when stretched, so its dE/d ln V is 3.13 eV and its dE/dP is −87.0 meV per GPa.", "Its elastic constants didn't settle whether the structure is mechanically stable, and these results are for it with its symmetry kept.", "The remaining notes are on the crystal's structure and ground state.", "The crystal lies 23 meV per atom above another structure of this formula, a measured one (COD 8104281) in space group Pnma.", "In r²SCAN+rVV10, a gap as narrow as this crystal's is often half the real one, or less."]}, "run_times": {"this_property": ["r²SCAN+rVV10 relaxation in a fixed cell, 6 runs (4 atoms, 400 k-points): from 13 s (1 step) to 70 s (5 steps) on 4 vCPUs, summing to 4.1 min.", "r²SCAN+rVV10 single point with band energies, 3 runs (4 atoms, bands at 241 k-points): from 12 s (240 k-points) to 19 s (216 k-points) on 4 vCPUs, summing to 48 s.", "Together these used 20 vCPU-minutes."]}}